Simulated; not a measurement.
{"formula": "In2UBr6", "space_group": "P2_1/c", "property": "refractive index and optical absorption", "method": {"name": "r²SCAN+U by independent particles, moved to HSE06's gap, without excitons, local fields, phonons or spin–orbit coupling", "program": "dft", "known_error": "We have no test on magnets, and in our tests on 54 other crystals with direct gaps over 1.2 eV, it missed the refractive index measured below the gap by 3% on average."}, "notes": ["In a magnet one shift for all transitions is crude, and those within an ion's own shell, which colour many such crystals, are missing. With uranium, spin–orbit coupling could lower the edge by anything from almost nothing to about 1.2 eV, and no value from this spectrum is corrected for that. If p, d or f levels of uranium form a band edge, spin–orbit coupling mixes them, which can brighten a weak or forbidden transition, though not one that parity forbids, and can shrink the spread between polarisations. r²SCAN+U misplaces the f levels of uranium, so the transitions from or to them are unreliable.", "Spin–orbit coupling, which is left out, splits a partly filled f shell, and may change the gap and this spectrum markedly.", "The onsets share the error of HSE06's gap. We have no test on such magnets, and in our tests on four magnetic dioxides of actinides HSE06 missed the measured gap by 0.3 eV on average.", "Coordinates of k are in the reciprocal axes of the conventional cell.", "The remaining notes are on the crystal's structure and ground state.", "The ground state's moments on uranium are the spins alone, without the orbital moments that spin–orbit coupling brings. The real moments on uranium, and their order, may be quite different, or they may vanish.", "In our tests on UO₂, CeO₂ and CeF₃, the gap in r²SCAN+U was about 1 to 3 eV too narrow (against the measured gaps in Chen and Kaltsoyannis, J. Phys. Chem. C 126, 11426, 2022; Lukens et al., Chemical Science, 2023; and Itoh et al., Journal of Luminescence, 2009).", "With spin–orbit coupling a gap in r²SCAN+U is usually too narrow, so it needn't be nearer the real one than the gap without.", "r²SCAN+U can choose the wrong magnetic order, or give one to a crystal that really has none."], "caution": "The crystal's structure or ground state is in some doubt; see the notes after the results.", "values": {"refractive_index_at_long_wavelengths": 2.01, "electronic_permittivity": 4.06, "refractive_index_at_589_nm": 2.11, "refractive_index_at_589_nm_by_polarisation": {"at 15° from c": 2.1, "along b": 2.11, "at 19° from a": 2.12}, "birefringence_at_long_wavelengths": 0.011, "birefringence_at_589_nm": 0.013, "abbe_number": null, "onset_of_direct_absorption_at_1_per_μm_eV": 2.55, "onset_above_band_gap_eV": 0.07, "onset_of_direct_absorption_at_10_per_μm_eV": 4.52, "direct_absorption_at_589_nm_per_μm": 0, "efficiency_of_an_ideal_solar_cell_0.5_μm_thick_by_direct_absorption_percent": 9.2}, "structure": {"cell": {"a": 7.555, "b": 8.494, "c": 12.632, "beta": 124.08}, "sites": [["In", "4e", 0.2881, 0.0991, 0.7662], ["U", "2a", 0, 0, 0], ["Br", "4e", 0.1415, 0.0309, 0.2558], ["Br", "4e", 0.2302, 0.7222, 0.057], ["Br", "4e", 0.357, 0.1672, 0.0427]], "relaxed_in": "r²SCAN+U (U = 1 eV on uranium)", "starting_structure": "a calculated one from the Open Quantum Materials Database"}, "ground_state": {"method": "r²SCAN+U", "program": "dft", "energy_above_hull_meV_per_atom": 40, "magnetic_order": "ferromagnetic", "kind_of_order_is_decided_in_this_method": false}, "notes_on_the_results": {"notes": ["Every transition is moved up by 0.87 eV, which makes the least direct gap 2.52 eV, as in HSE06. The band gap in HSE06 is 2.49 eV, and without phonons nothing is absorbed between the two. The spectrum's run in the DFT code moved the transitions up by 1.03 eV, and our own script moved them from there to HSE06's direct gap, keeping their dipoles and finding the change in ε₁ by the Kramers–Kronig relation.", "The transition across r²SCAN+U's least direct gap, at the zone-boundary point k = (0.5, 0, 0), is forbidden or nearly so: its Kane energy 2|p|²/m is under 0.01 eV. The first transition at that point whose mean Kane energy is 1 eV or more lies 1.88 eV higher.", "Some polarisation reaches 1 per μm at 2.53 eV, and at 2.97 eV all of them do, a spread of 0.44 eV. The first polarisation lies along b and the last along c, 90° apart. In between, the strongest absorption falls back to 1.4 per μm, at 2.76 eV.", "Up to 10 eV, the mean ε₂, smoothed by 0.1 eV, has peaks of 0.87 at 3.9 eV, 5.1 at 5.1 eV, 7.2 at 6.5 eV and 4.0 at 9.6 eV.", "The mean index rises by 0.1236 from 656 to 486 nm, for an Abbe number of 9.0, which doesn't count, since the crystal absorbs at or near those wavelengths.", "The mean indices, the absorption, its onsets and the efficiency are from n and k averaged over the three principal polarisations, whose permittivities are the eigenvalues of the complex tensor. The electronic permittivity is the mean of those eigenvalues in the static limit, and so needn't be the mean index squared.", "Sunlight (AM1.5G) offers 6.3 mA/cm² above the band gap of 2.49 eV, of which a film 500 nm thick on a mirror, with no reflection at its front, absorbs 4.6. With only the radiative loss of a perfect absorber with that gap, a film's efficiency would be 9.2%.", "The HSE06 gap to which the spectrum is moved is itself unsure. Another state of the electrons lies only 0.4 meV per atom above the one that is taken, and has a gap of about 2.7 eV, so the shift hangs on a very small difference in energy.", "The remaining notes are on the crystal's structure and ground state.", "The magnetic order is undecided, since the lowest states are too close to rank with confidence. The spins lie 7.6 Å or more apart and hardly couple, so they would be paramagnetic at all but the lowest temperatures."]}, "run_times": {"this_property": ["HSE06 single point with band energies, 2 runs (18 atoms, 12 k-points, bands at 8 k-points, spin-polarised): 13 to 14 min each on 32 vCPUs (Intel Xeon).", "PBEsol+U single point, 2 runs (18 atoms, 4 k-points, spin-polarised): 24 s to 7.0 min each on 4 vCPUs (Intel Xeon).", "PBEsol+U search for the lowest filling of the orbitals (18 atoms, 4 k-points, spin-polarised, light settings): 7.4 min on 4 vCPUs (Intel Xeon).", "r²SCAN+U single point with independent-particle optics, 2 runs (18 atoms, 60 k-points, spin-polarised): 3.0 min (1 k-point for the optics, 62 empty bands) and 26 min (137 empty bands, k·p interpolation between the k-points) on 16 vCPUs (Intel Xeon).", "Together these used 23 vCPU-hours.", "Of these, the runs added for a hybrid functional (methods run: HSE06, PBEsol+U) used 16 vCPU-hours.", "Of these, the runs added for an absorption spectrum (methods run: r²SCAN+U) used 7.8 vCPU-hours.", "A calculation may also rest on runs that weren't added for it."]}}